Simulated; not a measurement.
{"formula": "ThTl4Po4", "space_group": "C2/m", "property": "relaxed structure and formation energy", "method": {"name": "r²SCAN+rVV10", "program": "our DFT code", "known_error": "On compounds with a large volume per atom in our tests, it missed measured formation enthalpies by 0.06 eV per atom and volumes by 1.7% on average."}, "notes": ["The values with spin–orbit coupling rest on a further run, with no atom moved. All the others leave it out. In our tests on ThN and ThTe, the coupling raised the formation energy by 0.01 eV per atom in our DFT code, but by 0.06 and 0.03 in VASP.", "The hull is built from a list of measured and predicted phases of these elements, in the same method. Most of those were relaxed by a learned potential and then loosely by DFT, which in a few left the potential's cell as it was.", "In our tests the cohesive energies of Th to Cm missed by up to 1 eV per atom.", "Without spin–orbit coupling, which lowers free atoms of Tl, Pb, Bi and Po, the cohesive energy is too high.", "The density takes Po's mass number as 209.", "A label such as Tl1 counts that element's sites, in the structure's order.", "Our list of phases has no other structure of this formula, so none was compared.", "Nearly all the compounds of Po from which the hull is built are copies of like elements' compounds, so a missing competing phase is likelier than usual.", "Its two gaps alone don't show whether spin–orbit coupling has inverted the bands.", "Without spin–orbit coupling, the gap in r²SCAN+rVV10 of a compound of Pb, Bi or Po can be far wider than the real one, as it is in PbTe and Bi₂Te₃.", "With spin–orbit coupling a gap in r²SCAN+rVV10 is usually too narrow, unless the bands are inverted, so it needn't be nearer the real one than the gap without."], "structure": {"cell": {"a": 14.996, "b": 4.718, "c": 11.019, "beta": 118.77}, "sites": [["Th", "2a", 0, 0, 0], ["Tl", "4i", 0.1885, 0, 0.745], ["Tl", "4i", 0.429, 0, 0.5959], ["Po", "4i", 0.1759, 0, 0.3138], ["Po", "4i", 0.3824, 0, 0.0678]], "relaxed_in": "r²SCAN+rVV10", "before_relaxation": {"source": "a guess, made by putting other elements into another crystal's structure, with its cell estimated from like compounds, by learned potentials and a fit to DFT's volumes", "space_group": "C2/m", "cell": {"a": 16.094, "b": 4.68, "c": 11.31, "beta": 119.19}, "sites": [["Th", "2a", 0, 0, 0], ["Tl", "4i", 0.2011, 0, 0.759], ["Tl", "4i", 0.4157, 0, 0.5791], ["Po", "4i", 0.1696, 0, 0.3074], ["Po", "4i", 0.3906, 0, 0.0697]]}}, "values": {"formation_energy_eV_per_atom": -0.529, "energy_above_hull_meV_per_atom": 16, "cohesive_energy_eV_per_atom": 3.37, "band_gap_eV": 1.05, "gap_is_direct": false, "least_direct_gap_eV": 1.14, "density_g_per_cm3": 9.16, "volume_Å3_per_atom": 37.96, "magnetic_order": "none", "formation_energy_with_spin_orbit_eV_per_atom": -0.429, "band_gap_with_spin_orbit_eV": 0.51, "least_direct_gap_with_spin_orbit_eV": 0.55, "dimensions_of_bonding": 3, "is_polar": false, "nearest_neighbours_Å": {"Th–Po": 3.18, "Tl–Po": 3.25}, "neighbours": {"Th": "6 Po (2 at 3.18 and 4 at 3.24 Å) [octahedron, angles 87 to 93°]", "Tl1": "5 Po (1 at 3.34, 2 at 3.37 and 2 at 3.61 Å)", "Tl2": "4 Po (2 at 3.25, 1 at 3.41 and 1 at 3.56 Å) and 1 Tl at 3.65 Å", "Po1": "1 Th at 3.18 Å and 5 Tl (2 at 3.25, 2 at 3.37 and 1 at 3.56 Å)", "Po2": "2 Th at 3.24 Å and 4 Tl (1 at 3.34, 1 at 3.41 and 2 at 3.61 Å)"}, "lowest_mixture_of_other_formulas": [{"formula": "ThTl2Po3", "space_group": "C2/m", "share_of_atoms": 0.667, "formation_energy_eV_per_atom": -0.701, "structure_is_by_analogy": true}, {"formula": "Tl2Po", "space_group": "P31m", "share_of_atoms": 0.333, "formation_energy_eV_per_atom": -0.234, "structure_is_by_analogy": true}], "energy_above_that_mixture_meV_per_atom": 16}, "notes_on_the_results": {"notes": ["DFT reaches this structure both by itself and after a learned potential has taken the relaxation's first steps. No distortion of lower symmetry was looked for, except any that an order of spins or orbitals brings, so the crystal may be unstable against one.", "The crystal's strongest bonds, judged by their lengths, formed layers before its relaxation, and now form a three-dimensional network. A bond that joins them, Tl–Tl, has shortened from 3.91 to 3.65 Å.", "The formation energy is relative to fcc Th, hcp Tl and simple cubic Po.", "The relaxed crystal is itself among the listed phases, one built by analogy with a form of Tl₄ThTe₄.", "Polonium and thorium have no stable isotopes, so this crystal is radioactive.", "No moments survive from a start with parallel spins.", "The band gap is indirect, from a point near k = (0.48, 0, −0.19) to a point near k = (0.58, 0.42, −0.69). The least direct gap lies at a point near k = (0.3, 0, −0.26). Here k is in the reciprocal axes of the conventional cell."]}, "run_times": {"relaxation_and_ground_state": ["The learned potential PET-MAD, first guess at the structure, which DFT may not use (9 atoms): 9 s on 4 vCPUs (AMD EPYC).", "Our DFT code, r²SCAN+rVV10 single point, 3 runs (9 atoms): from 32 s (24 k-points) to 2.3 min (30 k-points, spin-polarised) on 4 vCPUs (Intel Xeon), summing to 4.2 min.", "Our DFT code, r²SCAN+rVV10 relaxation, 2 runs (9 atoms): 24 s (108 k-points, 2 steps) and 3.6 min (30 k-points, 25 steps) on 16 vCPUs (Intel Xeon).", "Our DFT code, r²SCAN+rVV10 relaxation, 2 runs (9 atoms, 24 k-points): 4.7 min (8 steps) and 6.5 min (12 steps) on 4 vCPUs (Intel Xeon).", "Our DFT code, r²SCAN+rVV10 single point with band energies (9 atoms, 30 k-points, bands at 65 k-points): 18 s on 16 vCPUs (Intel Xeon).", "Our DFT code, r²SCAN+rVV10 single point with band energies, 4 runs (9 atoms, 30 k-points): from 39 s (bands at 10 k-points) to 66 s (bands at 35 k-points) on 4 vCPUs (Intel Xeon), summing to 3.3 min.", "Our DFT code, r²SCAN+rVV10+SOC single point with band energies, 2 runs (9 atoms, 24 k-points): 71 s (bands at 13 k-points) and 22 min (with a search for the band edges over many further k-points) on 16 vCPUs (Intel Xeon).", "Together these used 8.7 vCPU-hours."]}}